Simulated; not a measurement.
{"formula": "ErCr2Si2", "space_group": "I4/mmm", "property": "magnetic ground state among collinear orders", "method": {"name": "r²SCAN", "program": "our DFT code", "known_error": "On metals of V to Ni other than oxides and halides in our tests, it told rightly whether a magnet has a net moment or is an antiferromagnet in 82 of 96, made strong magnets' net moments 14% too large on average, and gave moments to 13 of 22 that have no magnetic order. Its competing phases and elements may have used one too. Put on one zero, their energies agreed within 0.13 meV per atom in nine of ten, but about one magnetic run in fifty ended in another state."}, "notes": ["The moments are spins alone, and a site's is that within a sphere whose radius is about 0.4 of its atom's shortest bond.", "Er is calculated as trivalent, with its 4f electrons held in the core, so their moment and levels are left out. Its PAW file is pslibrary's, regenerated with an added f projector that was set by agreement with VASP.", "r²SCAN can give a metal moments that are too large, or that the real one lacks, and can choose the wrong order.", "r²SCAN's large moments on Cr made several metals' volumes over 5% too large in our tests."], "caution": "Some of these results are doubtful; see the notes after them.", "structure": {"cell": {"a": 3.945, "c": 10.666}, "sites": [["Er", "2a", 0, 0, 0], ["Cr", "4d", 0, 0.5, 0.25], ["Si", "4e", 0, 0, 0.3892]], "relaxed_in": "r²SCAN", "starting_structure": "a calculated one from the Materials Project"}, "values": {"magnetic_order_without_4f_moments": "antiferromagnetic", "kind_of_order_is_decided_in_this_method": true, "net_moment_without_4f_moments_μB_per_formula_unit": 0.0, "site_moments_without_4f_moments_μB": {"Cr": [2.81, -2.81]}, "list_of_orders": [{"order": "the ground state's order (spins opposed in all of the Cr–Cr pairs at 2.84 Å and all at 5.27 Å)", "energy_meV_per_magnetic_atom": -316}, {"order": "spins opposed in all of the Cr–Cr pairs at 2.84 Å and none at 5.27 Å", "energy_meV_per_magnetic_atom": -143}, {"order": "spins opposed in half of the Cr–Cr pairs at 2.84 Å and none at 5.27 Å", "energy_meV_per_magnetic_atom": -92}, {"order": "spins opposed in half of the Cr–Cr pairs at 2.84 Å and half at 5.27 Å", "energy_meV_per_magnetic_atom": -44}, {"order": "parallel spins", "energy_meV_per_magnetic_atom": 0}]}, "measured": ["The measured magnetic order of its Cr atoms is antiferromagnetic, by neutron diffraction (from the paper “Magnetic order in RCr2Si2 intermetallics”).", "The measured magnetic order of its Er atoms is ferromagnetic, by neutron diffraction (from the paper “Magnetic order in RCr2Si2 intermetallics”). The calculation holds the 4f electrons of Er in the core, and so leaves out their moments.", "A real order can be non-collinear, or repeat over a longer distance than any of the few arrangements that are calculated."], "ground_state": {"method": "r²SCAN", "program": "our DFT code", "energy_above_hull_meV_per_atom": 0}, "notes_on_the_results": {"notes": ["By their coarse meshes of k-points, the list's energies can be several meV off.", "Spins are opposed in all of the Cr–Cr pairs at 2.79 Å and in none at 3.95 Å. The spins form alternating (101) layers, 1.9 Å apart.", "This is the lowest state found from nine collinear starts. The list's distances and energies, per Cr, are from rougher runs with fewer k-points, on the structure relaxed from parallel spins. With the two compared states relaxed and with the full k-points, this state lies 344 meV per Cr below parallel spins. The list leaves out further states, from −26 up."]}}